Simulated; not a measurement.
{"material": "amorphous P₁₁Ge₆Te₈₃", "family": "selector and phase-change alloys", "design": {"base": "Te", "second": "Ge", "second_percent": 6, "third": "P", "third_percent": 11, "fourth": null, "fourth_percent": 0}, "nominal_atomic_percent": {"Ge": 6.0, "P": 11.0, "Te": 83.0}, "method": "One cell of this glass, which learned potentials quenched from the melt and DFT then relaxed. One cell's values scatter about the glass's. The melts were cooled under a load, which was chosen to bring six trial glasses near their measured densities. So fast a quench leaves more disorder than a real glass has, and the composition may really crystallise or unmix. VASP then calculated the cells in r²SCAN+rVV10 at one k-point, without spin. A cell counts as relaxed if no force is over 0.15 eV/Å. A learned potential proposes how the ions follow a strain or a field, and directions in which it slides are pinned. That can leave one cell's modulus a fifth too high. The moduli are Voigt's averages, an upper bound. Neighbours are counted within 0.4 Å of the sum of their covalent radii but not across four-membered rings, and their means are over the atoms. The mean bond length averages each kind of bond's median. The formation energy is from the elements' crystals and molecules, whose runs had their own cutoff and k-meshes, with no correction. The electrons' responses are plain r²SCAN's. The spectrum is of independent electrons on a finer mesh, with the empty bands raised by HSE06's shift. Tauc's line is fitted where α is 100,000 to 400,000 per cm. The index is at 1550 nm, from that spectrum alone. The index leaves out the defects' absorption, below the Tauc gap or under 0.25 eV in r²SCAN. A nearly gapless cell's index can be a fifth from the others'.", "check_against_measurements": {"summary": "Against measurements on chalcogenide films and glasses, this method's mean error, and its root-mean-square error in a change, were: density 3% low and 4% (32 cases, and 1 with no value); Young's modulus 14% low and 20% (32 cases); index 7% high and 11% (18 cases); dielectric constant κ 4% high and 24% (8 cases, and 2 with no value); Tauc gap 22% low and 29% (27 cases). Over amorphous materials of all sorts, they were 1% high and 2% for 50 bond lengths, and 1% high and 13% for 53 coordination numbers. Between like materials the Tauc gap did no better than predicting no change. There were too few cases to judge dielectric constant κ. No formation energy or thermal conductivity was compared.", "properties": {"density": {"bar": "met", "least_change_taken_as_resolved": "10%"}, "Young's modulus": {"bar": "missed, with an error in a change of 20%, against a bar of 13% and 44% for predicting no change", "least_change_taken_as_resolved": "22%"}, "refractive index": {"bar": "missed, with an error in a change of 11%, against a bar of 3.5% and 22% for predicting no change", "least_change_taken_as_resolved": "13%"}, "mean bond length": {"bar": "missed, with an error in a change of 2.7% among films, against a bar of 2% and 22% for predicting no change", "least_change_taken_as_resolved": "4%"}, "mean coordination number": {"bar": "missed, with an error in a change of 13% (15% among films), against a bar of 10% and 69% for predicting no change", "least_change_taken_as_resolved": "17%"}}, "failed": {"Tauc gap, between like materials": "an error in a change of 29%, against a bar of 9% and 24% for predicting no change"}}, "atoms_in_the_cell": {"Ge": 6, "P": 12, "Te": 85}, "density_g_per_cm3": 5.418, "youngs_modulus_gpa": 19.623, "mean_coordination": 2.291, "mean_bond_length_angstrom": 2.711, "formation_energy_ev_per_atom": 0.13, "bulk_modulus_gpa": 15.959, "shear_modulus_gpa": 7.576, "failures": [], "structure_from_the_learned_potential": {"cubic_cell_side_angstrom": 15.025, "positions_angstrom": {"Ge": [[4.408, 10.928, 7.374], [9.241, 8.242, 8.296], [0.43, 13.37, 9.421], [2.232, 10.615, 11.391], [12.329, 5.581, 9.542], [6.698, 13.96, 1.488]], "P": [[9.82, 5.744, 2.905], [9.822, 13.47, 11.789], [8.664, 0.241, 12.327], [14.239, 0.662, 7.015], [8.864, 10.513, 10.274], [0.114, 13.65, 7.097], [9.493, 0.813, 14.291], [10.316, 12.403, 13.717], [8.054, 12.151, 11.561], [9.728, 13.848, 0.264], [8.341, 11.348, 13.628], [11.778, 13.925, 1.122]], "Te": [[12.372, 9.873, 1.005], [0.338, 13.544, 2.177], [6.357, 4.995, 13.591], [7.745, 12.78, 4.647], [11.785, 0.045, 6.907], [4.531, 3.329, 12.378], [9.815, 5.506, 8.744], [9.108, 3.685, 1.519], [12.315, 12.815, 8.417], [1.089, 6.919, 4.33], [6.142, 1.195, 0.058], [13.696, 14.773, 10.745], [2.832, 12.962, 12.394], [7.223, 8.849, 2.349], [9.417, 11.295, 2.893], [2.122, 8.268, 6.606], [3.881, 5.588, 8.7], [0.822, 10.664, 6.148], [4.746, 14.669, 3.377], [15.01, 4.436, 6.725], [3.204, 12.112, 5.153], [9.553, 7.606, 1.259], [6.357, 9.918, 5.838], [6.419, 2.265, 10.132], [12.289, 6.165, 3.148], [6.54, 4.732, 1.476], [2.474, 14.544, 6.655], [6.189, 14.968, 6.736], [11.437, 13.194, 3.516], [0.171, 0.462, 0.254], [2.12, 2.124, 9.85], [4.705, 3.13, 7.795], [10.686, 5.253, 13.565], [12.017, 1.334, 1.538], [3.024, 13.947, 9.762], [4.448, 9.539, 3.853], [15.002, 10.906, 10.133], [11.245, 8.358, 12.166], [1.145, 11.584, 0.316], [6.628, 7.595, 8.152], [4.484, 12.321, 1.068], [9.039, 0.217, 3.863], [2.943, 5.797, 0.325], [4.237, 5.972, 4.413], [12.938, 4.855, 11.992], [3.986, 9.377, 9.826], [2.872, 0.874, 14.756], [9.007, 3.718, 11.849], [0.463, 1.516, 11.975], [8.27, 1.023, 8.327], [11.336, 10.744, 10.725], [7.997, 3.593, 6.246], [13.668, 3.396, 4.314], [3.313, 3.456, 5.096], [14.128, 4.03, 0.254], [10.905, 2.006, 10.696], [4.738, 7.583, 11.962], [7.114, 5.744, 4.506], [13.745, 7.777, 9.297], [13.489, 8.638, 6.672], [6.469, 14.297, 13.146], [13.976, 10.317, 3.309], [11.356, 10.48, 6.546], [3.228, 1.79, 2.354], [11.841, 1.442, 13.62], [9.688, 8.364, 5.579], [8.587, 11.815, 8.125], [6.601, 1.759, 4.423], [5.926, 12.684, 8.782], [14.898, 7.32, 12.719], [5.015, 10.799, 13.87], [13.712, 11.35, 14.093], [13.255, 3.336, 8.58], [7.131, 6.709, 10.757], [13.409, 6.744, 0.45], [1.182, 4.337, 2.004], [10.707, 2.999, 5.285], [2.059, 5.043, 12.865], [1.3, 4.844, 9.496], [8.748, 8.902, 13.318], [5.783, 8.335, 15.011], [1.226, 9.0, 2.423], [11.079, 5.755, 6.091], [2.053, 9.004, 13.449], [15.011, 0.974, 4.629]]}}, "structure_relaxed_by_dft": {"cubic_cell_side_angstrom": 15.285, "positions_angstrom": {"Ge": [[4.605, 11.234, 7.631], [9.481, 8.332, 8.291], [0.387, 13.503, 9.643], [2.364, 10.696, 11.601], [12.35, 5.632, 9.535], [6.651, 14.171, 1.491]], "P": [[9.803, 5.837, 2.618], [10.059, 13.779, 11.915], [8.838, 0.238, 12.529], [14.495, 0.578, 7.283], [9.004, 10.812, 10.331], [15.003, 13.675, 7.372], [9.666, 0.772, 14.485], [10.548, 12.654, 13.807], [8.274, 12.488, 11.593], [9.988, 14.063, 0.139], [8.55, 11.708, 13.666], [12.015, 14.31, 0.997]], "Te": [[12.48, 9.949, 1.306], [0.312, 13.719, 2.391], [6.396, 5.18, 13.904], [7.952, 13.198, 4.792], [12.017, 0.244, 6.688], [4.618, 3.395, 12.79], [9.888, 5.64, 8.674], [9.157, 3.706, 1.443], [12.659, 13.022, 8.298], [1.094, 7.083, 4.554], [6.176, 1.118, 15.279], [13.877, 14.955, 10.931], [3.22, 13.024, 12.437], [7.38, 8.947, 2.41], [9.6, 11.67, 3.026], [2.164, 8.381, 6.849], [3.952, 5.558, 8.959], [0.921, 10.811, 6.499], [4.843, 14.892, 3.434], [0.154, 4.524, 7.156], [3.264, 12.195, 5.373], [9.519, 7.633, 0.889], [6.545, 10.132, 6.099], [6.559, 2.117, 10.425], [12.237, 5.903, 3.059], [6.591, 4.765, 1.496], [2.536, 14.676, 6.636], [6.373, 0.127, 6.88], [11.722, 13.433, 3.372], [0.084, 0.428, 0.533], [2.066, 2.111, 10.196], [4.709, 3.126, 7.994], [10.65, 5.597, 13.56], [12.087, 1.494, 1.415], [2.99, 14.07, 9.816], [4.726, 9.51, 4.124], [15.285, 11.061, 10.577], [11.1, 8.404, 12.135], [0.943, 11.744, 0.439], [6.789, 7.747, 8.199], [4.438, 12.656, 0.918], [9.155, 0.309, 3.898], [2.891, 5.871, 0.453], [4.48, 6.106, 4.724], [12.929, 5.108, 12.061], [4.084, 9.413, 9.961], [2.739, 0.884, 15.166], [8.82, 3.772, 11.99], [0.449, 1.267, 12.259], [8.479, 1.178, 8.594], [11.438, 10.923, 10.84], [8.102, 3.83, 6.185], [14.255, 3.425, 4.614], [3.636, 3.5, 5.27], [14.307, 4.337, 0.268], [10.822, 2.241, 10.737], [5.077, 7.745, 12.104], [7.302, 5.851, 4.457], [13.671, 7.896, 9.518], [13.697, 8.89, 6.949], [6.666, 14.507, 13.367], [14.17, 10.418, 3.47], [11.631, 10.729, 6.603], [3.313, 1.783, 2.443], [11.905, 1.687, 13.792], [9.982, 8.436, 5.554], [8.78, 12.055, 8.109], [6.808, 1.885, 4.521], [6.195, 13.059, 8.857], [15.223, 7.525, 12.937], [5.251, 10.833, 14.292], [13.773, 11.485, 14.583], [13.465, 3.397, 8.714], [7.311, 6.732, 10.776], [13.907, 7.098, 0.119], [1.118, 4.325, 2.047], [11.613, 2.77, 5.176], [2.286, 5.064, 13.2], [1.375, 4.898, 9.881], [8.749, 9.249, 13.469], [5.444, 8.483, 0.535], [1.222, 9.118, 2.678], [11.348, 5.965, 5.769], [2.169, 9.15, 13.741], [0.583, 0.996, 5.154]]}}, "run_times": ["melt and quench on a learned NEP in LAMMPS, and an anneal on PET-MAD-S 1.6, 6 runs (97 to 104 atoms): 768 to 902 s each on 4 vCPUs (AMD EPYC).", "r²SCAN+rVV10 relaxation in VASP, 6 runs (97 to 104 atoms): 1,211 to 4,427 s each on 16 vCPUs (AMD EPYC, Intel Xeon).", "a step, with no result, 4 runs: 92 to 190 s each on 16 vCPUs (AMD EPYC, Intel Xeon).", "r²SCAN+rVV10 elastic constants in VASP, 6 runs (97 to 104 atoms): 1,507 to 2,444 s each on 16 vCPUs (AMD EPYC, Intel Xeon).", "HSE06 levels in VASP, 4 runs (97 to 104 atoms): 173 to 297 s each on 16 vCPUs (AMD EPYC).", "r²SCAN optical spectrum in VASP, 4 runs (97 to 104 atoms): 536 to 1,038 s each on 16 vCPUs (AMD EPYC)."]}